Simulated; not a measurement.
{"formula": "Pt2Ag3Au4", "space_group": "C2/m", "property": "electric field gradients and quadrupole couplings", "method": {"name": "r²SCAN", "program": "dft", "known_error": "These runs use's own PAW data, which differ from the ground state's."}, "notes": ["The gradients are for atoms at rest. Vzz is the tensor's principal value of largest size. A coupling is the size of eQVzz/h, for the isotope's tabulated quadrupole moment Q (Stone, IAEA, INDC(NDS)-0833, 2021). A site's number counts its element's sites in the structure's order.", "Spin–orbit coupling is left out, which can move the gradients at and beside Pt and Au. In our tests it moved some heavy elements' by next to nothing, and Bi's in Bi₂Se₃ by over half.", "We haven't compared a gradient at Pt with measurement, so the known error doesn't cover it."], "caution": "Some of these results are doubtful; see the notes after them.", "structure": {"cell": {"a": 12.268, "b": 4.139, "c": 6.297, "beta": 108.5}, "sites": [["Pt", "4i", 0.3311, 0, 0.9969], ["Ag", "2a", 0, 0, 0], ["Ag", "4i", 0.1118, 0, 0.6692], ["Au", "4i", 0.2241, 0, 0.3289], ["Au", "4i", 0.4467, 0, 0.6728]], "relaxed_in": "r²SCAN", "starting_structure": "a calculated one from the Alexandria database"}, "values": {"sites": {"Pt": {"Vzz_1e21_V_per_m2": 2.73, "asymmetry": 0.48}, "Ag1": {"Vzz_1e21_V_per_m2": 3.84, "asymmetry": 0.51}, "Ag2": {"Vzz_1e21_V_per_m2": 1.64, "asymmetry": 0.48}, "Au1": {"Vzz_1e21_V_per_m2": 5.29, "asymmetry": 0.15, "Vzz_axis": "at 52° to its shortest bond (to Pt)", "isotope": "197Au", "quadrupole_coupling_size_MHz": 70.0, "highest_NQR_line_MHz": 35.1}, "Au2": {"Vzz_1e21_V_per_m2": 7.91, "asymmetry": 0.46, "Vzz_axis": "along b", "isotope": "197Au", "quadrupole_coupling_size_MHz": 105, "highest_NQR_line_MHz": 54.2}}}, "ground_state": {"method": "r²SCAN", "program": "dft", "energy_above_hull_meV_per_atom": 30, "magnetic_order": "none"}, "notes_on_the_results": {"notes": ["By Löwdin's projections in the DFT code, Au1's d orbitals hold 9.76 electrons, and dxy + dx²−y² − (dxz + dyz)/2 − dz² is −0.01, with z along the axis of Vzz; Au2's d orbitals hold 9.77 electrons, and dxy + dx²−y² − (dxz + dyz)/2 − dz² is −0.02, with z along the axis of Vzz. These counts move charge from anions to cations, so they compare only between sites with like neighbours, and to about 0.03 electron. A positive imbalance makes Vzz more positive, but uneven p orbitals, which aren't counted, often outweigh it.", "The gradient at Pt is what is left of large parts that cancel.", "The gradient at Au1 and Au2 is less sure than the known error says. Those of linear gold(I) were 11 to 38% too small, and those of square-planar gold(III) up to 1.9 mm/s off, most of all where the measured one is near zero.", "At Pt, Ag1 and Ag2, a coarser mesh of k-points may change the gradient by up to a quarter, or by 0.04 × 10²¹ V/m² where it is small."]}, "run_times": {"this_property": ["r²SCAN single point with electric field gradients (9 atoms, 2,640 k-points): 86 s on 16 vCPUs (Intel Xeon).", "r²SCAN single point with electric field gradients on a coarser k-mesh as a check (9 atoms, 1,350 k-points): 52 s on 16 vCPUs (Intel Xeon).", "r²SCAN single point (9 atoms, 640 k-points): 18 s on 16 vCPUs (AMD EPYC).", "Together these used 42 vCPU-minutes."]}}